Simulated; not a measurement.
{"formula": "MgPd14Sb", "space_group": "P4/mmm", "property": "plasma frequency and Fermi velocity", "method": {"name": "r²SCAN", "program": "The DFT code and BoltzTraP2 26.3.1", "known_error": "In our tests on 28 metals, its plasma frequencies missed the measured ones by 13% in the median and were mostly too high, most of all in the magnets Fe and FeSn, at 1.7 and 2.6 times the measured."}, "notes": ["BoltzTraP2 interpolated the bands from 3825 irreducible k-points. The sums over the Fermi surface are at 300 K, without spin–orbit coupling. The plasma frequency is Drude's, unscreened. All electrons are taken to have one mean free path λ, which isn't calculated. Correlations that make electrons heavier are left out."], "values": {"plasma_frequency_eV": 3.79, "rms_fermi_velocity_1e5_m_per_s": 2.81, "resistivity_times_mean_free_path_1e-16_ohm_m2": 11.0, "lowest_plasma_frequency_eV": 3.48, "highest_plasma_frequency_eV": 3.93, "resistivity_times_mean_free_path_along_best_axis_1e-16_ohm_m2": 10.5, "resistivity_times_mean_free_path_along_worst_axis_1e-16_ohm_m2": 12.2}, "structure": {"cell": {"a": 5.603, "c": 7.775}, "sites": [["Mg", "1a", 0, 0, 0], ["Pd", "1b", 0, 0, 0.5], ["Pd", "1d", 0.5, 0.5, 0.5], ["Pd", "2e", 0, 0.5, 0.5], ["Pd", "2f", 0, 0.5, 0], ["Pd", "8r", 0.2496, 0.2496, 0.2495], ["Sb", "1c", 0.5, 0.5, 0]], "relaxed_in": "r²SCAN", "starting_structure": "a calculated one from the Alexandria database"}, "ground_state": {"method": "r²SCAN", "program": "dft", "energy_above_hull_meV_per_atom": 13, "magnetic_order": "none"}, "notes_on_the_results": {"notes": ["The plasma frequency is 3.93 eV in the ab plane and 3.48 along c, with a root mean square of 3.79. On their own k-mesh, these sums have 1.06 states per eV and atom at the Fermi level.", "The resistivity times λ is 10.5 × 10⁻¹⁶ Ω m² in the ab plane and 12.2 along c, with a harmonic mean of 11.0."]}, "run_times": {"this_property": ["r²SCAN single point with band energies, 19 runs (16 atoms, 245 k-points): from 9 s (bands at 40 k-points) to 52 s (bands at 320 k-points) on 16 vCPUs (AMD EPYC), summing to 9.4 min.", "BoltzTraP2, band interpolation and Boltzmann transport, 5 runs (16 atoms): from 7 s (14 bands, 40 irreducible k-points) to 25 s (15 bands, 1,404 irreducible k-points) on 4 vCPUs (AMD EPYC), summing to 61 s.", "BoltzTraP2, band interpolation and Boltzmann transport (16 atoms, 15 bands, 3,825 irreducible k-points): 75 s on 32 vCPUs (Intel Xeon).", "Together these used 3.2 vCPU-hours."]}}